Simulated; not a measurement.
{"formula": "Cs4Pa3US12", "space_group": "Im-3m", "property": "electric field gradients and quadrupole couplings", "method": {"name": "r²SCAN+rVV10", "program": "dft", "known_error": "In our tests on 74 crystals, none a known magnet or with a U, 83 quadrupole couplings lay typically 10% from the measured ones, but small ones can be far off, and in four salts with nearly degenerate d orbitals Fe's Mössbauer splittings were mostly 1.6 to 3 times too large."}, "notes": ["The gradients are for atoms at rest. Vzz is the tensor's principal value of largest size. A coupling is the size of eQVzz/h, for the isotope's tabulated quadrupole moment Q (Stone, IAEA, INDC(NDS)-0833, 2021). A site's number counts its element's sites in the structure's order.", "Spin–orbit coupling is left out, which can move the gradients at and beside Pa and U. In our tests it moved some heavy elements' by next to nothing, and Bi's in Bi₂Se₃ by over half.", "The remaining notes are on the crystal's structure and ground state.", "Few compounds of Pa have been made, so a missing competing phase is likelier than usual.", "A partly filled 5f shell has several states in r²SCAN, and a calculation can end in one that is up to 0.1 eV per atom above the lowest, with another gap and another ranking of the magnetic orders.", "The ground state's moments on uranium are the spins alone, without the orbital moments that spin–orbit coupling brings. The real moments on uranium, and their order, may be quite different, or they may vanish.", "r²SCAN puts the filled 5f levels of uranium too high and the empty ones too low, so the real gap may be much wider than r²SCAN's.", "With spin–orbit coupling a gap in r²SCAN+rVV10 is usually too narrow, so it needn't be nearer the real one than the gap without.", "r²SCAN+rVV10 can choose the wrong magnetic order, or give one to a crystal that really has none."], "caution": "The crystal's structure or ground state is in some doubt; see the notes after the results.", "structure": {"cell": {"a": 10.511}, "sites": [["Cs", "8c", 0.25, 0.25, 0.25], ["Pa", "6b", 0, 0.5, 0.5], ["U", "2a", 0, 0, 0], ["S", "12d", 0.25, 0, 0.5], ["S", "12e", 0.2491, 0, 0]], "relaxed_in": "r²SCAN+rVV10", "starting_structure": "a calculated one from the Alexandria database"}, "values": {"sites": {"Cs": {"Vzz_1e21_V_per_m2": -0.33, "asymmetry": 0.0, "isotope": "133Cs", "quadrupole_coupling_size_MHz": 0.028, "highest_NQR_line_MHz": 0.006}, "Pa": {"Vzz_1e21_V_per_m2": null}, "U": {"Vzz_1e21_V_per_m2": null}, "S1": {"Vzz_1e21_V_per_m2": -0.37, "asymmetry": 0.0, "Vzz_axis": "along ⟨100⟩ (towards a neighbouring Pa)", "isotope": "33S", "quadrupole_coupling_size_MHz": 0.629, "highest_NQR_line_MHz": 0.314}, "S2": {"Vzz_1e21_V_per_m2": 0.28, "asymmetry": 0.0, "Vzz_axis": "along ⟨100⟩ (along its bonds to Pa and U)", "isotope": "33S", "quadrupole_coupling_size_MHz": 0.475, "highest_NQR_line_MHz": 0.237}}}, "ground_state": {"method": "r²SCAN+rVV10", "program": "dft", "energy_above_hull_meV_per_atom": 0, "magnetic_order": "antiferromagnetic"}, "notes_on_the_results": {"notes": ["In 10²¹ V/m², Vzz comes out as +2.93 (asymmetry 0.00) at Pa and −0.04 (asymmetry 0.01) at U. That isn't given as a value, since the f shell may be partly filled, and this calculation can't be relied on for which of its orbitals are filled.", "By Löwdin's projections, S1's p orbital along the axis of Vzz holds 1.43 electrons, and the two across it 1.52 each on average; S2's p orbital along the axis of Vzz holds 1.42 electrons, and the two across it 1.52 each on average. These counts move charge from anions to cations, so they compare only between sites with like neighbours, and to about 0.03 electron. In our tests an imbalance of under 0.2 electron followed the gradient poorly.", "The gradients are those of the magnetic state, whose order, uneven filling of the orbitals or slight distortion can give a site a gradient or an asymmetry that the structure's symmetry forbids. Where it makes a site's atoms differ, the largest is given. Vzz runs from +0.26 to +0.28 at S2 and from +2.82 to +2.93 at Pa. An NQR line leaves out the hyperfine field of that order, which would split it.", "The remaining notes are on the crystal's structure and ground state.", "The ground state's band edges weren't searched for again with spin–orbit coupling, so its gap with that may be too wide."]}, "run_times": {"this_property": ["r²SCAN+rVV10 single point with electric field gradients (40 atoms, 32 k-points, spin-polarised): 3.5 min on 16 vCPUs (Intel Xeon).", "r²SCAN+rVV10 single point (40 atoms, 32 k-points, spin-polarised): 4.8 min on 16 vCPUs (Intel Xeon).", "Together these used 2.2 vCPU-hours."]}}